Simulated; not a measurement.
{"formula": "Ca5AgAu2", "space_group": "I4/mcm", "property": "electric field gradients and quadrupole couplings", "method": {"name": "r²SCAN", "program": "dft", "known_error": "These runs use's own PAW data, which differ from the ground state's."}, "notes": ["The gradients are for atoms at rest. Vzz is the tensor's principal value of largest size. A coupling is the size of eQVzz/h, for the isotope's tabulated quadrupole moment Q (Stone, IAEA, INDC(NDS)-0833, 2021). A site's number counts its element's sites in the structure's order.", "Spin–orbit coupling is left out, which can move the gradients at and beside Au. In our tests it moved some heavy elements' by next to nothing, and Bi's in Bi₂Se₃ by over half."], "caution": "Some of these results are doubtful; see the notes after them.", "values": {"sites": {"Ca1": {"Vzz_1e21_V_per_m2": 1.65, "asymmetry": 0.0, "isotope": "43Ca", "quadrupole_coupling_size_MHz": 1.62, "highest_NQR_line_MHz": 0.348}, "Ca2": {"Vzz_1e21_V_per_m2": -0.12, "asymmetry": 0.46, "isotope": "43Ca", "quadrupole_coupling_size_MHz": 0.119, "highest_NQR_line_MHz": 0.025}, "Ag": {"Vzz_1e21_V_per_m2": -2.91, "asymmetry": 0.0}, "Au": {"Vzz_1e21_V_per_m2": -9.63, "asymmetry": 0.25, "Vzz_axis": "at right angles to c (towards a neighbouring Au)", "isotope": "197Au", "quadrupole_coupling_size_MHz": 127, "highest_NQR_line_MHz": 64.3}}}, "structure": {"cell": {"a": 7.904, "c": 14.632}, "sites": [["Ca", "4c", 0, 0, 0], ["Ca", "16l", 0.1676, 0.6676, 0.1414], ["Ag", "4a", 0, 0, 0.25], ["Au", "8h", 0.3701, 0.8701, 0]], "relaxed_in": "r²SCAN", "starting_structure": "a calculated one from the Alexandria database"}, "ground_state": {"method": "r²SCAN", "program": "dft", "energy_above_hull_meV_per_atom": 0, "magnetic_order": "none"}, "notes_on_the_results": {"notes": ["By Löwdin's projections in the DFT code, Au's d orbitals hold 9.69 electrons, and dxy + dx²−y² − (dxz + dyz)/2 − dz² is 0.00, with z along the axis of Vzz. These counts move charge from anions to cations, so they compare only between sites with like neighbours, and to about 0.03 electron. A positive imbalance makes Vzz more positive, but uneven p orbitals, which aren't counted, often outweigh it.", "The gradient at Au is less sure than the known error says. Those of linear gold(I) were 11 to 38% too small, and those of square-planar gold(III) up to 1.9 mm/s off, most of all where the measured one is near zero.", "At Ca1, Ca2 and Ag, a coarser mesh of k-points may change the gradient by up to a quarter, or by 0.04 × 10²¹ V/m² where it is small."]}, "run_times": {"this_property": ["r²SCAN single point with electric field gradients (16 atoms, 432 k-points): 67 s on 4 vCPUs (Intel Xeon).", "r²SCAN single point with electric field gradients on a coarser k-mesh as a check (16 atoms, 200 k-points): 92 s on 4 vCPUs (Intel Xeon).", "r²SCAN single point (16 atoms, 200 k-points): 38 s on 4 vCPUs (AMD EPYC).", "Together these used 13 vCPU-minutes."]}}